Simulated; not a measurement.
{"formula": "CsDyZnSe3", "space_group": "Cmcm", "property": "electronic permittivity and Born charges", "method": {"name": "HSE06 perturbation theory, with the ions held, on the structure from r²SCAN+rVV10", "program": "our DFT code", "known_error": "In our tests of HSE06 on 19 crystals without moments, the electronic permittivity was typically 2% from the measured one, and at worst 35% too low, but no tested crystal had 4f in the core."}, "notes": ["The indices and the reflectance, at normal incidence, hold well below the gap and above the vibrations, and the polarisability is by Clausius and Mossotti's relation. A single permittivity is a mean over directions, and the single index and the reflectance follow from the mean electronic permittivity. The principal indices are listed lowest first, and the birefringence is their spread.", "Tensors have x along a and y in the plane of a and b, and a Born tensor is that of the atom at its site's listed position, with a row for each direction of the field. An element's sites are numbered in the structure's order.", "The structure's stability wasn't tested in HSE06.", "The remaining notes are on the crystal's structure and ground state.", "Dy is calculated as trivalent, with its 4f electrons held in the core, so their moment and levels are left out. Its PAW file is pslibrary's, regenerated with an added f projector that was set by agreement with VASP.", "The gap in r²SCAN+rVV10 is usually too narrow, but the 4f levels that are left out, above all Pr's and Tb's, can really lie inside a wide gap, and make the real one narrower still."], "caution": "Some of these results are doubtful; see the notes after them.", "structure": {"cell": {"a": 4.119, "b": 15.79, "c": 10.877}, "sites": [["Cs", "4c", 0, 0.259, 0.25], ["Dy", "4a", 0, 0, 0], ["Zn", "4c", 0, 0.5407, 0.25], ["Se", "4c", 0, 0.9459, 0.25], ["Se", "8f", 0, 0.3809, 0.5582]], "relaxed_in": "r²SCAN+rVV10", "starting_structure": "a measured one from the Crystallography Open Database"}, "values": {"electronic_permittivity": 4.94, "refractive_index": 2.22, "principal_refractive_indices": [2.03, 2.308, 2.317], "birefringence": 0.287, "reflectance_below_the_gap": 0.144, "electronic_polarisability_Å3_per_formula_unit": 24.0, "electronic_permittivity_tensor": [[5.33, 0, 0], [0, 4.12, 0], [0, 0, 5.37]], "born_charges_e": [{"site": "Cs", "mean": 1.44, "tensor": [[1.13, 0, 0], [0, 1.93, 0], [0, 0, 1.27]]}, {"site": "Dy", "mean": 3.5, "tensor": [[4.33, 0, 0], [0, 1.76, 0.38], [0, 0.49, 4.43]]}, {"site": "Zn", "mean": 1.56, "tensor": [[1.97, 0, 0], [0, 0.83, 0], [0, 0, 1.88]]}, {"site": "Se1", "mean": -2.23, "tensor": [[-2.3, 0, 0], [0, -1.2, 0], [0, 0, -3.2]]}, {"site": "Se2", "mean": -2.14, "tensor": [[-2.56, 0, 0], [0, -1.66, 0.08], [0, 0.18, -2.19]]}]}, "ground_state": {"method": "r²SCAN+rVV10", "program": "our DFT code", "energy_above_hull_meV_per_atom": 0, "magnetic_order_without_4f_moments": "none"}, "notes_on_the_results": {"notes": ["The field's k-mesh was a little too coarse. So HSE06's response is corrected by two thirds of the change that r²SCAN shows from that mesh to a converged one, since HSE06's electronic permittivity changed by about that share in our tests. Uncorrected, the mean electronic permittivity is 4.88."]}, "run_times": {"this_property": ["Our DFT code, HSE06 single point (12 atoms, 20 k-points): 81 s on 16 vCPUs (AMD EPYC).", "Our DFT code, HSE06 DFPT permittivity and Born charges with their ground state (12 atoms, 20 k-points): 14 min on 32 vCPUs (AMD EPYC).", "Our DFT code, r²SCAN DFPT permittivity and Born charges with their ground state, 2 runs (12 atoms): 47 s (20 k-points) and 10 min (81 k-points, 768-point k-mesh for the field's response in a reduced basis) on 16 vCPUs (AMD EPYC).", "Together these used 10 vCPU-hours."]}}